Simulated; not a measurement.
{"formula": "Ba3InSn2O9", "space_group": "P-3m1", "property": "Bader charges", "method": {"name": "r²SCAN, with Bader's analysis of the density", "program": "our DFT code", "known_error": "In our tests on over 100 crystals, our DFT code's and VASP's mean charges of an element differed by 0.01 e in the median, and by about 0.3 e at most, in perchlorates, where our DFT code's match a calculation with all the electrons."}, "notes": ["A Bader charge is not an oxidation state: in a salt it's usually smaller, and in an alloy it also counts how the atoms share the space.", "Our own script averages the atoms' charges, and gives any maximum of the density on a bond between two like atoms of a non-metal or metalloid to those atoms.", "Electrons between the atoms, as in an electride, count as an atom's unless the density has a maximum there.", "The values leave out spin–orbit coupling.", "The remaining notes are on the crystal's structure and ground state.", "r²SCAN can give a metal moments that are too large, or that the real one lacks, and can choose the wrong order."], "caution": "The crystal's structure or ground state is in some doubt; see the notes after the results.", "structure": {"cell": {"a": 5.895, "c": 7.253}, "sites": [["Ba", "1a", 0, 0, 0], ["Ba", "2d", "1/3", "2/3", 0.3375], ["In", "1b", 0, 0, 0.5], ["Sn", "2d", "1/3", "2/3", 0.8369], ["O", "3e", 0.5, 0, 0], ["O", "6i", 0.1705, 0.8295, 0.6725]], "relaxed_in": "r²SCAN", "starting_structure": "a calculated one from the Alexandria database"}, "values": {"mean_charges_e": {"Ba": 1.59, "In": 2.01, "Sn": 2.58, "O": -1.33}, "mean_basin_volumes_Å3": {"Ba": 22.3, "In": 10.8, "Sn": 9.5, "O": 13.5}}, "ground_state": {"method": "r²SCAN", "program": "our DFT code", "energy_above_hull_meV_per_atom": 42, "magnetic_order": "ferromagnetic", "kind_of_order_is_decided_in_this_method": false}, "notes_on_the_results": {"notes": ["The remaining notes are on the crystal's structure and ground state.", "The magnetic order is undecided, since a rougher run with opposed spins, which are slight within the atomic spheres, ended near or below parallel spins and wasn't followed up.", "The ground state's Fermi level lies about 0.2 eV below a gap of about 2.1 eV, with 1 hole between them for every 15 atoms. The crystal's carriers and moments are those of holes in its anions' p bands. A functional without exact exchange spreads such holes too far, and so can a hybrid on the same symmetric structure. A real crystal would probably trap them, on single anions or in bonds between two, and not be a magnetic metal."]}, "run_times": {"this_property": ["Our DFT code, r²SCAN single point with Bader charges (15 atoms, 525 k-points, spin-polarised): 29 s on 16 vCPUs (AMD EPYC)."]}}